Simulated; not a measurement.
{"formula": "NiSi3P3", "space_group": "P2_1", "property": "surface energy and work function", "of": {"face": "(0 1 0)", "terminations": ["half a plane of Si, with P at 1.17 Å beneath it as cut", "half a plane of Si, with Si at 0.34 Å and 2 Si at 0.53 Å beneath it as cut"]}, "method": {"name": "r²SCAN on a slab", "program": "dft", "known_error": "In our r²SCAN tests, work functions were 0.2 eV too low on average and up to 0.7 (37 faces of 16 crystals), and five elements' mean surface energies within 21% of measurement; compounds' are untested."}, "notes": ["The slab has no spin, so any moment that Ni would take up at the face is left out.", "The surface stress is rough: in our test on one face of a metal, it went from 0.8 to 1.9 N/m with the mesh and the thickness.", "The cut leaves half of one plane on each side, and a face that ends in a whole plane can have very different values.", "The slab's two sides differ, so its energy and stress are their means, and any pair of numbers is in the order of the terminations.", "The slab is bare and stoichiometric. A learned potential (PET-OMat) chose its cut and starting positions, from which r²SCAN relaxed it, with its middle held. A reconstruction may have been missed, and no other thickness was tried."], "caution": "Some of these results are doubtful; see the notes after them.", "structure": {"cell": {"a": 5.89, "b": 5.874, "c": 12.852, "beta": 90.16}, "sites": [["Ni", "2a", 0.0014, 0, 0.3776], ["Ni", "2a", 0.4828, 0.0605, 0.8836], ["Si", "2a", 0.0628, 0.5094, 0.9298], ["Si", "2a", 0.0915, 0.3738, 0.4533], ["Si", "2a", 0.1679, 0.4855, 0.1818], ["Si", "2a", 0.3582, 0.9632, 0.4302], ["Si", "2a", 0.3743, 0.9665, 0.7196], ["Si", "2a", 0.4711, 0.9319, 0.1737], ["P", "2a", 0.027, 0.1157, 0.6763], ["P", "2a", 0.1183, 0.1229, 0.9257], ["P", "2a", 0.1298, 0.0991, 0.2149], ["P", "2a", 0.3565, 0.5814, 0.6795], ["P", "2a", 0.4052, 0.6737, 0.9503], ["P", "2a", 0.4396, 0.5706, 0.4279]], "relaxed_in": "r²SCAN", "starting_structure": "a guess, made by putting other elements into another crystal's structure, and relaxing or resizing it with learned potentials", "slab": {"atoms": 112, "thickness_A": 11.7, "surface_cell": {"a": 11.78, "b": 12.85, "gamma": 90.2}}}, "values": {"mean_surface_energy_J_per_m2": 0.74, "work_function_eV": [5.29, 5.13], "mean_tensile_surface_stress_averaged_over_directions_N_per_m": 0.7, "outer_atoms_move_out_from_slab_middle_A": [{"Si": -0.41}, {"Si": -0.02}]}, "ground_state": {"method": "r²SCAN", "program": "dft", "energy_above_hull_meV_per_atom": 76, "magnetic_order": "none"}, "notes_on_the_results": {"notes": ["Relaxing forms new Si–P bonds of 2.32 Å in place of severed ones.", "It moves Si atoms by up to 1.6 Å, so the values are of a face that has rearranged, and may no longer end as it was cut.", "The cut breaks 6.6 Si–P (2.29 to 2.38 Å), 2.6 Ni–P (2.37 to 2.47 Å) and 2.6 Ni–Si (2.32 to 2.46 Å) bonds per nm², for the two new faces together.", "Another cut of this face gives 0.7 J/m², as the mean of its two sides.", "The remaining notes are on the crystal's structure and ground state.", "The ground state's Fermi level lies about 0.5 eV above a gap of about 1.0 eV, with 4 electrons between them for every 28 atoms."]}, "run_times": {"this_property": ["The learned potential PET-OMat, first guess at the structure, which DFT may not use (28 atoms): 6 s on 4 vCPUs (AMD EPYC).", "The learned potential PET-OMat, screening and relaxations of candidate slabs, 3 runs (at most 112 atoms): from 92 s (1 face) to 9.3 min (13 faces) on 16 vCPUs, summing to 14 min.", "r²SCAN relaxation in a fixed cell, 6 runs (cell with vacuum): from 34 s (28 atoms, 49 k-points, 7 steps) to 8.3 min (112 atoms, 14 k-points, 13 steps) on 16 vCPUs (AMD EPYC), summing to 15 min.", "r²SCAN single point, 11 runs: from 33 s (28 atoms, 100 k-points, cell with vacuum) to 4.8 min (112 atoms, 30 k-points, cell with vacuum) on 16 vCPUs (AMD EPYC), summing to 20 min.", "r²SCAN single point with band energies (56 atoms, 50 k-points, bands at 22 k-points, cell with vacuum): 1.7 min on 16 vCPUs (AMD EPYC).", "Together these used 14 vCPU-hours.", "These runs were for 6 cuts of its faces together."]}}